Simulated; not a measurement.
{"material": "perovskite SrTiO₃ with 1 Ba for Sr in 4 formula units, as a (001) film at +1% biaxial strain", "wanted": "its permittivity, soft modes and gap, as a capacitor's dielectric", "series": ["perovskite SrTiO₃ with n times 1 Ba for Sr, with its cations in a quasi-random order, as a (001) film at +1% biaxial strain: the share changes", "perovskite SrTiO₃ with 1 Ba for Sr in 4 formula units, as a (001) film under biaxial strain: the strain changes", "perovskite SrTiO₃ with n times 1 Ba for Sr, in the lowest arrangement found, as a (001) film at +1% biaxial strain: the share changes"], "method": "Plane-wave PAW DFT in VASP 6.6.1 (a patched build, r10), at 0 K and without spin, in a neutral periodic cell, Sr₃BaTi₄O₁₂. It has a cutoff of 600 eV, mostly the GW potentials, a correction for Pulay stress, and 16 k-points, moved a quarter of a step off Γ. The learned potential PET-MAD searched for distortions from 33 shaken starts, and PBEsol relaxed its lowest 2 minima and went on from the lowest. Each functional relaxed the atoms and the lattice itself, and went on downhill wherever a vibration at Γ was unstable, alone or with a strain, whose stiffness was taken from the learned potential. So only distortions with this cell's period were tried. The film is a bulk cell with no surfaces, which can stretch and shear out of its plane. Its strain is counted from the stress-free cell's lattice in the same functional, made cubic at its own volume, and is positive in tension. Force constants are by central differences: along all 57 directions in PBEsol, and along the soft and polar ones (11 in r²SCAN+rVV10 and 12 in the LDA) in the others, with PBEsol's between the rest. Optical permittivities and Born charges are by perturbation theory, which VASP doesn't have for meta-GGAs. So each permittivity that is labelled r²SCAN+rVV10 has that functional's structure and forces, but PBEsol's optical part and Born charges on that structure. For fields of 1 MV/cm, the atoms are relaxed at fixed strain under the field's forces on their zero-field Born charges, with the symmetry that the field leaves. Gaps are on a finer mesh through Γ. A hybrid's is for the r²SCAN+rVV10 structure, as PBEsol's gap there plus the hybrid's change from it on a coarse mesh. The dielectric-dependent hybrid is PBE0 with its share of exact exchange set to 1 over PBEsol's mean optical permittivity there.", "definitions": "Permittivities are relative and at fixed strain, for one domain with classical ions at 0 K, and have no part from moving walls, hopping defects or carriers. a, b and c are the conventional axes of the ideal perovskite structure, as this cell deforms them. Where it shears them, values along a, b and c are along the three perpendicular directions that lie nearest to them. A mean is a third of the trace. A numerical range is for every force constant being 0.1 eV/Å² stiffer or softer, and a permittivity is given as over a value where a direction that carries a dipole is too flat to resolve. The permittivity between two fields is the change in electric displacement over the change in field, each applied to the relaxed cell. An axis's soft mode is the lowest transverse vibration that gives at least a tenth of the ions' permittivity along it, or else the one that gives most. Where several give about a tenth, a slight change in the forces can change which that is. Even with no strain, a film's plane can split equal vibrations, and so their share. A negative frequency is an imaginary one. A polar distortion is one that allows a polarisation which the ions on their ideal sites wouldn't, and may be only a dopant's off-centring. Shifts are from the nearest ideal sites, less the anions' mean shift. Their polarisation has no part from the electrons, and includes that of the atoms that move around a dopant or vacancy, which isn't ferroelectricity. Space groups hold within 0.012 Å, and coordinations are Hoppe's effective ones. A cell's framework is the bonds of the cations on Ti's sites, up to 1.3 times each one's mean length. The cell counts as its phase while it keeps most of the ideal framework's bonds, gains few others, and keeps roughly its shape, so it may be tilted, distorted, or rebuilt around a dopant.", "known_errors": ["Against measurements, where the first method is judged by marks that were set beforehand. In these checks alone, a cell with any polar distortion counts as having a 1/ε of 0, since none of the measured crystals is ferroelectric.", "1/ε of titanates and KTaO₃ at room temperature, in r²SCAN+rVV10, PBEsol and the LDA: 5 values are off by a mean 46%, 61% and 32%, or with signs −43%, −61% and −12% (mark 20%). That misses. Scored again afterwards, with each polar cell's own permittivity: 5 values are off by a mean 36%, 42% and 32%, or with signs −33%, −41% and −12%.", "1/ε of rutile, titanates and BaZrO₃ under 50 K, in r²SCAN+rVV10, PBEsol and the LDA: 6 values are off by a mean 32%, 49% and 31%, or with signs −27%, −49% and −2.7% (mark 20%). That misses.", "1/ε between undoped oxides or their axes, in r²SCAN+rVV10, PBEsol and the LDA: 20 changes are off by 23%, 24% and 26% of their mean size (mark 50%); the sign is right in 20, 20 and 20 of 20 (mark 80%). That passes. Scored again afterwards, with each polar cell's own permittivity: 20 changes are off by 24%, 26% and 26% of their mean size; the sign is right in 20, 19 and 20 of 20.", "1/ε with doping or alloying, in rutile, perovskites and MgO, where Al in rutile has only a sign, in r²SCAN+rVV10, PBEsol and the LDA: 7 changes are off by 132%, 122% and 136% of their mean size (mark 50%); the sign is right in 8, 5 and 7 of 10 (mark 80%). That misses. Scored again afterwards, with each polar cell's own permittivity: 7 changes are off by 62%, 72% and 63% of their mean size; the sign is right in 8, 6 and 7 of 10.", "Whether a crystal, alloy or strained film is ferroelectric when cold, in r²SCAN+rVV10, PBEsol and the LDA: it's right in 17, 15 and 17 of 19 (mark 80%). That passes.", "Anatase's soft mode under strain, with no measurement on strained rutile, in r²SCAN+rVV10, PBEsol and the LDA: 3 changes are off by 113%, 121% and 62% of their mean size (mark 50%); the sign is right in 3, 3 and 3 of 3 (mark 100%). That misses.", "SrTiO₃'s permittivity between ±1 MV/cm at room temperature, from a fit that is probably extrapolated, and which of two directions in rutile a field lowers more, in r²SCAN+rVV10, PBEsol and the LDA: 1 value is off by 39%, 54% and 17%, or with signs 39%, 54% and 17% (mark 30%); the sign is right in 1, 1 and 1 of 1 (mark 100%). That misses.", "Undoped oxides' soft modes at room temperature, in r²SCAN+rVV10, PBEsol and the LDA: 11 values are off by a mean 17%, 27% and 15%, or with signs −14%, −27% and −9% (mark 15%). That misses.", "Lattice constants from rutile to RuO₂, IrO₂ and SnO₂, in r²SCAN+rVV10, PBEsol and the LDA: 6 changes are off by 10%, 17% and 16% of their mean size (mark 20%); the sign is right in 6, 6 and 6 of 6 (mark 100%). That passes.", "Undoped oxides' lattice constants at room temperature, in r²SCAN+rVV10, PBEsol and the LDA: 12 values are off by a mean 0.2%, 0.3% and 1.2%, or with signs −0.2%, −0.3% and −1.2% (mark 0.5%). That passes.", "Undoped oxides' optical permittivity, which for the first method is PBEsol's on its structure, in r²SCAN+rVV10, PBEsol and the LDA: 7 values are off by a mean 15%, 16% and 15%, or with signs 15%, 16% and 15% (mark 10%). That misses.", "Undoped oxides' gaps, mostly optical ones, in HSE06, the dielectric-dependent hybrid, r²SCAN+rVV10, PBEsol and the LDA: 18 values are off by a mean 8%, 6%, 29%, 42% and 40%, or with signs −2.6%, 3.0%, −29%, −42% and −40% (mark 10%); 11 changes are off by 38%, 20%, 38%, 48% and 43% of their mean size (mark 50%); the sign is right in 10, 11, 10, 9 and 10 of 11 (mark 80%). That passes.", "Undoped SrTiO₃ is slightly ferroelectric here in r²SCAN+rVV10 and PBEsol, but not in the LDA, so a change that undoes this can raise its permittivity. The real crystal isn't polar even when cold, because of its ions' quantum motion, which is left out here.", "A ferroelectric cell's permittivity is that of one frozen domain. So a dopant or strain that makes it more polar can lower it here, and yet raise it at room temperature, by bringing the Curie point nearer. No such permittivity has a check against measurements.", "A finer k-mesh moved a soft mode's force constant by up to 0.1 eV/Å² in rutile, anatase and SrTiO₃, which is about 3% of a permittivity of 100, and 30% of one of 1,000. Equivalent axes can differ by as much. Four cases were repeated whole on finer meshes, which moved their gaps by under 1%.", "In the first 63 repeats in Quantum ESPRESSO, with other potentials, PBEsol's 1/ε differed by a median 3%. Soft crystals differed more: KTaO₃'s permittivity was about 330 here and 2,500 there, and BaO's 109 and 75.", "A doped cell is one arrangement, and not an average over them. So the arrangement, and the cell's shape, can decide the sign of a change, and of a trend with the share.", "The learned potential slightly favours polar forms. Of the first 135 cells that were searched again from another seed, two ended lower, by 1 and 4 meV per formula unit. "], "doubts": ["Some of these results are doubtful; see the notes after them."], "static_permittivity_normal_to_the_film": {"r²SCAN+rVV10": 220, "PBEsol": 235, "LDA": 176}, "static_permittivity_along_a_b_c": {"r²SCAN+rVV10": [76.6, 76.6, 220], "PBEsol": [77.6, 77.6, 235], "LDA": [111, 118, 176]}, "mean_static_permittivity": {"r²SCAN+rVV10": 124, "PBEsol": 130, "LDA": 135}, "principal_static_permittivities": {"r²SCAN+rVV10": [52.1, 101, 220], "PBEsol": [51.7, 104, 235], "LDA": [76.6, 152, 176]}, "optical_permittivity_along_a_b_c": {"PBEsol on the r²SCAN+rVV10 structure": [5.9, 5.9, 6.26], "PBEsol": [5.87, 5.87, 6.23], "LDA": [6.07, 6.07, 6.35]}, "normal to the film": {"static_permittivity's_numerical_range": {"r²SCAN+rVV10": [204, 239], "PBEsol": [216, 258], "LDA": [165, 190]}, "permittivity_between_fields_of_±1_MV_per_cm": {"r²SCAN+rVV10": 154, "PBEsol": 161, "LDA": 143}, "polarisation_gained_in_each_field_uC_per_cm2": {"r²SCAN+rVV10": [13.54, 13.54], "PBEsol": [14.19, 14.19], "LDA": [12.53, 12.53]}, "energy_stored_in_each_field_J_per_cm3": {"r²SCAN+rVV10": [5.79, 5.79], "PBEsol": [5.98, 5.98], "LDA": [5.68, 5.68]}}, "soft_mode_along_a_b_c_per_cm": {"r²SCAN+rVV10": [119, 119, 99], "PBEsol": [94, 94, 91], "LDA": [102, 102, 98]}, "its_share_of_the_ions'_permittivity": {"r²SCAN+rVV10": [0.19, 0.19, 0.56], "PBEsol": [0.1, 0.1, 0.54], "LDA": [0.18, 0.13, 0.26]}, "the_cell's_lowest_and_highest_optical_vibration_per_cm": {"PBEsol": [12, 808]}, "gap_eV": {"r²SCAN+rVV10": 2.44, "PBEsol": 2.05, "LDA": 1.98, "HSE06": 3.56, "dielectric-dependent hybrid": 3.54}, "dielectric-dependent_hybrid's_share_of_exact_exchange": 0.166, "space_group": {"r²SCAN+rVV10": "Pmm2, with a polar distortion", "PBEsol": "Pmm2, with a polar distortion", "LDA": "Pm, with a polar distortion"}, "a_b_c_A": {"r²SCAN+rVV10": [3.963, 3.963, 3.892], "PBEsol": [3.957, 3.957, 3.884], "LDA": [3.918, 3.918, 3.851]}, "angles_deg": {"r²SCAN+rVV10": [90.0, 90.0, 90.0], "PBEsol": [90.0, 90.0, 90.0], "LDA": [90.0, 90.0, 90.0]}, "volume_per_formula_unit_A3": {"r²SCAN+rVV10": 61.14, "PBEsol": 60.81, "LDA": 59.11}, "mean_polar_shift_of_Ti_along_a_b_c_A": {"r²SCAN+rVV10": [-0.098, 0.098, 0.0], "PBEsol": [-0.103, 0.103, 0.0], "LDA": [-0.082, 0.081, 0.0]}, "polarisation_of_the_ions'_shifts_by_formal_charges_uC_per_cm2": {"r²SCAN+rVV10": 20.0, "PBEsol": 21.7, "LDA": 17.6}, "mean_angle_at_the_anions_that_join_octahedra_deg": {"r²SCAN+rVV10": 173.7, "PBEsol": 173.3, "LDA": 173.9}, "saddles_that_it_left": {"LDA": ["Pmm2, with a vibration of 31i per cm, for a gain of 0.13 meV per formula unit"]}, "as_a_film": {"normal_along_a_b_c": [0.0, 0.0, 1.0], "mean_stress_in_the_plane_GPa": {"r²SCAN+rVV10": 2.1, "PBEsol": 1.9, "LDA": 2.6}, "energy_over_the_stress-free_cell_meV_per_formula_unit": {"r²SCAN+rVV10": 7.3, "PBEsol": 6.5, "LDA": 9.8}}, "what_explains_them_in_r²SCAN+rVV10": {"by_element": {"Ba": {"mean_bond_A": 2.807, "shortest_bond_A": 2.742, "coordination": 11.9, "largest_shift_A": 0.08, "mean_PBEsol_born_charge_along_a_b_c_e": [2.77, 2.77, 2.71]}, "Sr": {"mean_bond_A": 2.769, "shortest_bond_A": 2.675, "coordination": 11.8, "largest_shift_A": 0.12, "mean_PBEsol_born_charge_along_a_b_c_e": [2.59, 2.59, 2.55]}, "Ti": {"mean_bond_A": 1.949, "shortest_bond_A": 1.877, "coordination": 5.6, "largest_shift_A": 0.14, "mean_PBEsol_born_charge_along_a_b_c_e": [6.43, 6.43, 7.15]}, "O": {"largest_shift_A": 0.04, "mean_PBEsol_born_charge_along_a_b_c_e": [-3.02, -3.02, -3.25]}}, "framework's_bonds": {"ideal": 24, "lost": 0, "new": 0}, "valence_edge": {"over_the_mean_potential_at_the_oxygen_cores_eV": 122.21, "elements'_shares": {"O": 0.99}}, "conduction_edge": {"over_the_mean_potential_at_the_oxygen_cores_eV": 124.66, "elements'_shares": {"Ti": 0.93, "O": 0.05}}}, "changes": {"from": "perovskite SrTiO₃ with 1 Ba for Sr in 4 formula units, as a (001) film at 0% biaxial strain", "1000 over the static permittivity normal to the film": {"r²SCAN+rVV10": 0.6, "PBEsol": -0.5, "LDA": 3.9, "methods_agree_on_the_sign": "no"}, "1000 over the mean static permittivity": {"r²SCAN+rVV10": 3.4, "PBEsol": 2.4, "LDA": 5.2, "methods_agree_on_the_sign": "yes"}, "the permittivity between fields of ±1 MV/cm normal to the film": {"r²SCAN+rVV10": -99.0, "PBEsol": -106.0, "LDA": -93.0, "methods_agree_on_the_sign": "yes"}, "the gap, in eV": {"r²SCAN+rVV10": 0.04, "PBEsol": 0.02, "LDA": 0.08, "HSE06": 0.05, "dielectric-dependent hybrid": 0.09, "methods_agree_on_the_sign": "too close to tell"}}, "r²SCAN+rVV10_structure": {"cell_A": [[3.963, 3.963, 0.0], [3.963, -3.963, 0.0], [0.0, 0.0, -7.784]], "fractional_positions": {"Ba": "0.0000 0.9948 0.5000", "Sr": "0.0000 0.9888 0.0000; 0.5000 0.4878 0.5000; 0.5000 0.4887 0.0000", "Ti": "0.0000 0.4844 0.7525; 0.0000 0.4844 0.2475; 0.5000 0.9834 0.7525; 0.5000 0.9834 0.2475", "O": "0.0000 0.5057 0.5000; 0.0000 0.5116 0.0000; 0.2498 0.2602 0.7542; 0.5000 0.0104 0.5000; 0.2498 0.2602 0.2458; 0.5000 0.0113 0.0000; 0.2540 0.7561 0.7545; 0.2540 0.7561 0.2455; 0.7502 0.2602 0.7542; 0.7460 0.7561 0.7545; 0.7502 0.2602 0.2458; 0.7460 0.7561 0.2455"}}, "notes_on_the_results": {"doubts": ["The dopants have one of several orientations to the film, the same at every strain. In the stress-free cell, PBEsol's permittivity is 383 normal to this plane, and 145 to 383 over the planes that are equivalent without dopants or distortions.", "In r²SCAN+rVV10, PBEsol and the LDA the cell is polar, so its permittivity may be a frozen ferroelectric's, and far from that at room temperature.", "In PBEsol a vibration is so flat that the space group, and the directions of any tilts or polarisation, aren't settled."]}, "run_times": ["a search with the learned potential PET-MAD, 2 runs (20 atoms): 66 to 78 s each on 16 vCPUs (Intel Xeon).", "PBEsol relaxation in VASP, 5 runs (20 atoms): 147 to 312 s each on 16 vCPUs (AMD EPYC, Intel Xeon).", "PBEsol forces on displaced atoms in VASP, 7 runs (20 atoms): 679 to 1,450 s each on 16 vCPUs (AMD EPYC, Intel Xeon).", "r²SCAN+rVV10 relaxation in VASP, 2 runs (20 atoms): 818 to 1,082 s each on 16 vCPUs (AMD EPYC, Intel Xeon).", "PBEsol permittivity and Born charges by perturbation theory in VASP, 3 runs (20 atoms): 551 to 1,253 s each on 16 vCPUs (AMD EPYC, Intel Xeon).", "r²SCAN+rVV10 forces on displaced atoms in VASP, 7 runs (20 atoms): 545 to 951 s each on 16 vCPUs (AMD EPYC, Intel Xeon).", "r²SCAN+rVV10 relaxation under constant forces in VASP, 2 runs (20 atoms): 675 to 1,317 s each on 16 vCPUs (AMD EPYC).", "r²SCAN+rVV10 levels on a fine mesh in VASP (20 atoms): 360 s on 16 vCPUs (AMD EPYC).", "PBEsol relaxation under constant forces in VASP (20 atoms): 297 s on 16 vCPUs (AMD EPYC).", "PBEsol levels on a fine mesh in VASP, 3 runs (20 atoms): 192 to 226 s each on 16 vCPUs (AMD EPYC).", "LDA relaxation in VASP, 3 runs (20 atoms): 168 to 547 s each on 16 vCPUs (AMD EPYC).", "LDA forces on displaced atoms in VASP, 5 runs (20 atoms): 103 to 1,274 s each on 16 vCPUs (AMD EPYC, Intel Xeon).", "LDA permittivity and Born charges by perturbation theory in VASP (20 atoms): 762 s on 16 vCPUs (AMD EPYC).", "LDA relaxation under constant forces in VASP (20 atoms): 258 s on 16 vCPUs (AMD EPYC).", "LDA levels on a fine mesh in VASP (20 atoms): 151 s on 16 vCPUs (AMD EPYC).", "HSE06 single point in VASP, 2 runs (20 atoms): 311 to 428 s each on 32 vCPUs (AMD EPYC, Intel Xeon).", "dielectric-dependent hybrid single point in VASP (20 atoms): 273 s on 32 vCPUs (AMD EPYC)."]}